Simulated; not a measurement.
{"formula": "Dy(H2PO2)3", "space_group": "C2/m", "property": "point defect", "of": {"defect": "H vacancy", "site": ["H", "8j", 0.2384, 0.1941, 0.8739]}, "method": {"name": "HSE06 supercell at one k-point, with the atoms held where r²SCAN+rVV10 left them after a search in PBEsol, and corrected for its size", "program": "VASP 6.6.1, with our DFT code for the band gap and the permittivities, and pydefect 0.10.1 for the correction", "known_error": "Seven anion vacancies' levels were 0.5 eV from measured ones on average."}, "notes": ["Only the nearest neighbours are listed, so longer bonds may be left out.", "The remaining notes are on the crystal's structure and ground state.", "Dy is calculated as trivalent, with its 4f electrons held in the core, so their moment and levels are left out. Its PAW file is pslibrary's, regenerated with an added f projector that was set by agreement with VASP.", "The gap in r²SCAN+rVV10 is usually too narrow, but the 4f levels that are left out, above all Pr's and Tb's, can really lie inside a wide gap, and make the real one narrower still."], "caution": "Some of these results are doubtful; see the notes after them.", "structure": {"cell": {"a": 13.755, "b": 5.733, "c": 11.86, "beta": 121.88}, "sites": [["Dy", "2a", 0, 0, 0], ["Dy", "2c", 0, 0, 0.5], ["H", "4i", 0.2029, 0, 0.3887], ["H", "4i", 0.2829, 0, 0.2664], ["H", "4i", 0.3238, 0, 0.6464], ["H", "4i", 0.5152, 0, 0.7668], ["H", "8j", 0.2384, 0.1941, 0.8739], ["P", "4i", 0.1694, 0, 0.8566], ["P", "4i", 0.3093, 0, 0.3985], ["P", "4i", 0.4178, 0, 0.7779], ["O", "4i", 0.0657, 0, 0.7168], ["O", "4i", 0.1459, 0, 0.9679], ["O", "8j", 0.0847, 0.2762, 0.1562], ["O", "8j", 0.1287, 0.2755, 0.5353]], "relaxed_in": "r²SCAN+rVV10", "starting_structure": "a calculated one from the Materials Project"}, "values": {"host_band_gap_eV": 6.73, "stable_charges": [1, 0, -1], "transition_levels": [{"charges": "+1/0", "above_valence_band_eV": 3.03, "below_conduction_band_eV": 3.7}, {"charges": "0/-1", "above_valence_band_eV": 3.87, "below_conduction_band_eV": 2.86}]}, "ground_state": {"method": "r²SCAN+rVV10", "program": "our DFT code", "energy_above_hull_meV_per_atom": 75, "magnetic_order_without_4f_moments": "none"}, "notes_on_the_results": {"notes": ["By its imaginary polar vibration the perfect crystal would distort at 0 K, and these numbers are for the undistorted form.", "Charges from +1 to −1 were calculated, in a supercell of 96 atoms whose images lie 11.0 Å apart. There, at one mean-value k-point, away from Γ, VASP relaxed eight defect structures with PBEsol, and then, with r²SCAN+rVV10, the best at each charge that the defect held. A relaxation stops, often at its first step in the second functional, once it is predicted to gain under 4 meV more in the first or 8 meV in the second, and that gain is counted. One that runs out of steps may have up to 50 meV left. The size correction (after Kumagai and Oba) uses a static permittivity taken as 5 to 27 by axis. In our DFT code's perturbation theory with r²SCAN a polar vibration is imaginary, at 56i cm⁻¹, so the crystal has no static permittivity of its own, and that vibration is taken as real and very soft. Of three sites it is on the one that is lowest at a charge of +1, by 0.35 and 0.83 eV in PBEsol. Its other charges were started only there, and on another site its levels may differ. Of the five sites that H has, only three were calculated.", "VASP then ran HSE06 on three of the defect's structures and on the perfect cell, with the atoms held. Those are the states that were stable in r²SCAN or might become so, and the hybrid hasn't tested any other charge. The valence-band top is the perfect cell's highest level, moved by r²SCAN's step from its k-point to the true top, and the gap of 6.7 eV is HSE06's by our DFT code. The 4f electrons of Dy are held in the core, so any band edge, level or trapping that they would bring is left out.", "As the Fermi level rises through the gap, the defect's charge goes from +1 to 0, then −1. (+1/0) lies 3.03 eV above the valence-band top and 3.70 eV below the conduction-band bottom. (0/−1) lies 3.87 eV above the valence-band top and 2.86 eV below the conduction-band bottom.", "Counting from the valence-band top, the study from r²SCAN+rVV10's energies, in the same gap, has (+1/0) at 2.82 eV; (0/−1) at 3.89 eV.", "At a charge of +1, one H atom nearby moves 1.2 Å, and then has 1 O at 1.02 Å. At a charge of 0, with one unpaired electron and 85% of the atoms' spin on one P and two O, one H atom nearby moves 1.4 Å, to lie between two empty sites, and then has 1 P at 1.42 Å, while 6 other H atoms move 0.7 to 1.1 Å. At a charge of −1, one H atom nearby moves 1.3 Å, to lie between two empty sites, and then has 1 P at 1.45 Å, while 7 other H atoms move 0.7 to 1.1 Å.", "HSE06 often makes so wide a gap too narrow, by a few tenths of an eV or, in the widest, by over 2 eV, so levels may lie further from one edge or both than is given, and one just inside the true gap may be missed."]}, "run_times": {"this_property": ["Our DFT code, r²SCAN single point (32 atoms, 24 k-points): 18 s on 4 vCPUs (Intel Xeon).", "Our DFT code, r²SCAN single point (32 atoms, 120 k-points): 11 s on 16 vCPUs (Intel Xeon).", "Our DFT code, r²SCAN single point with band energies, 4 runs (32 atoms): from 9 s (24 k-points, bands at 36 k-points) to 13 s (60 k-points, bands at 4 k-points) on 16 vCPUs (Intel Xeon), summing to 42 s.", "Our DFT code, HSE06 single point with band energies (32 atoms, 24 k-points, bands at 3 k-points): 2.3 min on 16 vCPUs (Intel Xeon).", "Our DFT code, r²SCAN DFPT Γ-point phonons, permittivity and Born charges with their ground state (32 atoms, 24 k-points): 14 min on 16 vCPUs (Intel Xeon).", "pydefect, finite-size charge corrections, 9 runs: 2 to 4 s each on 4 vCPUs, summing to 25 s.", "Its runs, timed or not, include those on the perfect crystal, and the semilocal search for the defect's structures."]}}